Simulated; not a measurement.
{"material": "amorphous SiO₂/largely crystalline HfO₂ with an oxide layer of 75% Ca and 25% Na", "family": "dipole layers between amorphous silica and largely crystalline hafnia", "design": {"dopant": "Ca", "codopant": "Na", "share": 25}, "added_cations_1e14_per_cm2": {"Ca": 5.44, "Na": 1.81}, "method": "Learned potentials made this structure. NEP89 quenched the two films, and PET-MAD relaxed them, and then, with every mass set to 25 u, melted the middle of the stack at 5000 K, held it at 3200 K for 4.5 ps, cooled it to 1400 K in 9 ps and then to 100 K, and relaxed it. r²SCAN at 500 eV (PAW, Γ point, dipole correction) then relaxed it for up to 12 steps, towards 0.12 eV/Å. Atoms tagged 0 stayed where the potentials put them, and those tagged 2 moved as one body. The undoped stacks' and crystalline oxides' values were calculated beforehand in the DFT code, with the same PAW files. A threshold shift is the vacuum step of a blank, which is the same stack with a layer of HfO₂, less this stack's.", "check_against_measurements": "This method missed its check: for six elements, differences between mean shifts were 0.32 V off, where 0.25 was allowed and predicting no change gives 0.44. That supports a large change's direction, and not its size. The other quantities are unchecked. No measured shift was compared for Ca. No measured shift was compared for Na.", "limits": "There is no silicon channel, gate metal or fixed charge, and the layer was put at the interface by hand. The potentials have no explicit long-range electrostatics. PET-MAD's energies favour large dipoles more than r²SCAN's do, so it probably exaggerates differences between layers. The slab's free faces can set its gap. The melt's height is fixed by an assumed volume for each oxide, which the added thickness mostly repeats.", "note": "This is one small glass. Its step scatters from glass to glass by 0.6 to 1.2 V, depending on the layer, so only the mean of many is a prediction. A state's shares are as the DFT code divides it among the atoms, and another division would give other shares.", "zero_of_the_shifts": "The blank only adds HfO₂ to HfO₂, which should shift nothing, yet its vacuum step lies 0.26 ± 0.05 V from that of the stack with no layer, for an unknown cause. So the zero of these shifts is unsure by about that much, and those from the blank were mostly more negative than the measured ones.", "threshold_shift_of_all_cells_V": {"mean": -1.138, "standard_error": 0.086, "cells": 128, "mean_from_the_stack_with_no_layer": -0.874}, "r2SCAN": {"vacuum_step_hafnia_less_silica_eV": -0.842, "slab_gap_eV": 4.397, "highest_filled_state_shares": {"O": 0.95, "Si": 0.0, "Hf": 0.03, "Ca": 0.01, "Na": 0.0}, "lowest_empty_state_shares": {"O": 0.39, "Si": 0.0, "Hf": 0.6, "Ca": 0.01, "Na": 0.0}, "threshold_shift_V": 0.046, "largest_force_left_eV_per_angstrom": 0.096, "dopants": {"Ca": {"effective_coordination_number": 5.11, "oxygen_bond_angstrom": 2.405, "share_of_its_oxygens_on_Si": 0.43, "share_of_its_oxygens_on_Hf": 0.82}, "Na": {"effective_coordination_number": 4.72, "oxygen_bond_angstrom": 2.5, "share_of_its_oxygens_on_Si": 0.6, "share_of_its_oxygens_on_Hf": 0.6}}, "Si_O_Si_bridges": 41, "oxygens_on_one_Si": 14, "O_O_bonds": 0}, "structure_from_the_learned_potentials": {"cell_angstrom": [10.5, 10.5, 28.0], "elements": "O Si O O Si O O O Si O O O Si Si O O Si O O Si Si Si O O O O O O O Si Si O O Si O Si Si O Si O O O O O O O Si O O Si O Si O Si O Si O O O Si O O O Si O O Si Si O O O O O O Hf O O Hf O Hf O Hf O O Hf O O O O O O Hf O O Hf Hf O O Hf O Hf O O O O O O Hf Hf Hf O Hf O Hf Hf O Hf O O O O Hf O O O Hf Hf O O Hf O O O Hf O O Hf O O O Hf O O O O Ca O O Ca O O Ca Na Ca O Ca Ca O Na", "tags": "111010011110011110000000011011011100110100001000111110100110100100001011222122221211212122112121111122112111112221121122112212211222121112221221111111111111111", "positions_angstrom": [[1.539, 10.112, 11.044], [0.004, 9.792, 11.542], [5.951, 6.12, 9.001], [5.727, 4.44, 7.147], [4.41, 8.212, 11.398], [9.86, 3.636, 5.747], [4.069, 10.345, 7.486], [7.555, 7.849, 10.148], [2.038, 1.105, 10.732], [6.877, 3.758, 9.522], [5.574, 7.156, 11.887], [3.89, 1.062, 5.144], [5.192, 7.603, 5.932], [1.966, 4.059, 15.382], [0.897, 4.748, 9.856], [3.224, 5.752, 9.03], [1.57, 5.977, 9.11], [2.062, 2.992, 5.496], [9.553, 6.292, 5.905], [6.739, 4.906, 8.305], [4.602, 10.347, 5.941], [10.162, 10.208, 6.373], [0.714, 2.523, 7.684], [4.682, 3.587, 5.059], [3.867, 2.398, 7.402], [7.396, 8.9, 12.481], [4.989, 2.081, 13.145], [0.279, 1.008, 5.576], [8.722, 1.968, 9.05], [8.542, 8.693, 9.225], [3.622, 2.554, 5.782], [1.33, 7.296, 10.093], [3.25, 1.149, 9.687], [7.204, 7.471, 11.699], [6.201, 0.14, 6.108], [4.479, 6.776, 8.775], [1.492, 7.368, 11.707], [0.68, 1.742, 10.077], [4.22, 1.172, 8.428], [3.166, 0.445, 14.276], [7.399, 4.626, 5.171], [4.439, 8.884, 5.234], [8.222, 4.952, 7.618], [5.248, 6.187, 5.137], [5.814, 1.423, 8.865], [1.017, 6.368, 7.613], [5.783, 4.693, 5.555], [9.318, 7.638, 8.241], [2.942, 5.361, 15.397], [3.412, 1.81, 13.477], [4.792, 9.736, 11.72], [9.338, 1.613, 13.49], [9.959, 1.928, 14.958], [8.778, 4.847, 6.072], [9.036, 3.138, 12.926], [7.301, 9.563, 6.611], [8.658, 9.953, 5.832], [2.513, 1.936, 12.047], [3.008, 7.792, 12.11], [10.303, 7.266, 6.997], [7.035, 1.619, 11.177], [10.142, 0.188, 7.927], [4.367, 7.405, 7.302], [7.136, 2.094, 9.623], [7.586, 9.566, 8.214], [0.325, 8.695, 6.343], [10.347, 1.604, 8.695], [0.586, 2.57, 6.068], [1.159, 5.991, 12.466], [6.732, 8.081, 6.208], [9.503, 9.546, 10.276], [4.298, 8.011, 9.794], [8.796, 9.426, 20.926], [5.297, 6.703, 21.126], [1.798, 8.177, 22.511], [7.095, 5.39, 19.34], [3.539, 1.781, 22.935], [0.044, 0.34, 21.405], [5.29, 4.173, 20.929], [0.044, 5.589, 21.412], [5.122, 8.154, 16.57], [5.299, 8.176, 22.516], [5.457, 0.443, 16.94], [7.894, 0.894, 13.816], [7.045, 0.339, 21.412], [3.682, 0.26, 19.342], [7.043, 1.778, 22.94], [5.255, 5.582, 17.109], [0.047, 9.472, 22.878], [1.795, 6.702, 21.123], [8.686, 0.043, 16.934], [8.608, 3.858, 18.895], [1.794, 1.453, 21.119], [2.393, 10.407, 17.024], [8.791, 2.925, 22.516], [1.99, 9.476, 18.745], [7.01, 10.492, 19.275], [5.786, 10.173, 14.559], [6.306, 0.139, 12.636], [0.447, 4.499, 14.939], [1.791, 2.925, 22.512], [7.05, 9.472, 22.888], [0.218, 8.46, 18.277], [9.531, 7.019, 15.765], [3.546, 7.033, 22.935], [3.284, 7.991, 18.528], [4.418, 2.868, 18.044], [5.328, 4.462, 18.769], [8.886, 3.918, 15.297], [3.515, 6.776, 16.868], [0.043, 1.778, 22.936], [3.545, 5.59, 21.41], [8.796, 6.703, 21.124], [3.928, 9.755, 15.743], [1.512, 4.402, 18.616], [8.794, 1.456, 21.123], [9.887, 6.758, 17.638], [2.768, 3.064, 14.328], [3.549, 9.475, 22.887], [0.048, 7.03, 22.94], [3.444, 5.205, 19.217], [8.914, 9.638, 18.706], [5.302, 9.423, 20.93], [5.295, 1.452, 21.126], [8.736, 4.864, 17.124], [8.798, 8.176, 22.513], [7.044, 5.588, 21.414], [7.42, 2.603, 15.952], [0.33, 8.389, 12.33], [3.544, 0.339, 21.409], [7.034, 4.221, 22.89], [1.801, 9.424, 20.926], [7.391, 4.902, 14.549], [5.291, 2.927, 22.515], [6.866, 2.811, 18.882], [0.129, 0.215, 19.246], [5.352, 1.293, 18.722], [8.785, 4.175, 20.932], [7.049, 7.029, 22.941], [1.791, 4.174, 20.929], [7.191, 0.687, 15.792], [0.037, 4.221, 22.886], [3.54, 4.224, 22.887], [1.877, 3.345, 16.853], [10.072, 0.53, 12.505], [7.095, 6.728, 16.033], [10.328, 5.428, 19.307], [10.389, 2.997, 18.53], [0.98, 6.827, 14.676], [2.769, 8.102, 15.528], [7.968, 6.07, 11.983], [5.666, 8.365, 18.869], [5.146, 3.662, 15.66], [0.52, 1.379, 16.984], [8.11, 7.858, 18.141], [9.885, 4.926, 11.514], [6.883, 3.969, 12.528], [1.414, 6.04, 17.417], [2.489, 4.27, 11.526]]}, "structure_after_r2SCAN": {"cell_angstrom": [10.5, 10.5, 28.0], "elements": "O Si O O Si O O O Si O O O Si Si O O Si O O Si Si Si O O O O O O O Si Si O O Si O Si Si O Si O O O O O O O Si O O Si O Si O Si O Si O O O Si O O O Si O O Si Si O O O O O O Hf O O Hf O Hf O Hf O O Hf O O O O O O Hf O O Hf Hf O O Hf O Hf O O O O O O Hf Hf Hf O Hf O Hf Hf O Hf O O O O Hf O O O Hf Hf O O Hf O O O Hf O O Hf O O O Hf O O O O Ca O O Ca O O Ca Na Ca O Ca Ca O Na", "tags": "111010011110011110000000011011011100110100001000111110100110100100001011222122221211212122112121111122112111112221121122112212211222121112221221111111111111111", "positions_angstrom": [[1.536, 10.056, 10.948], [0.018, 9.737, 11.49], [5.944, 6.108, 9.004], [5.727, 4.44, 7.147], [4.409, 8.195, 11.373], [9.86, 3.636, 5.747], [4.069, 10.345, 7.486], [7.514, 7.829, 10.099], [2.022, 1.06, 10.69], [6.873, 3.75, 9.508], [5.565, 7.13, 11.85], [3.89, 1.062, 5.144], [5.192, 7.603, 5.932], [1.979, 4.011, 15.219], [0.906, 4.716, 9.812], [3.235, 5.738, 9.02], [1.581, 5.953, 9.088], [2.062, 2.992, 5.496], [9.553, 6.292, 5.905], [6.739, 4.906, 8.305], [4.602, 10.347, 5.941], [10.162, 10.208, 6.373], [0.714, 2.523, 7.684], [4.682, 3.587, 5.059], [3.867, 2.398, 7.402], [7.413, 8.842, 12.435], [5.018, 2.046, 13.037], [0.279, 1.008, 5.576], [8.723, 1.982, 9.008], [8.525, 8.673, 9.213], [3.622, 2.554, 5.782], [1.336, 7.282, 10.044], [3.239, 1.131, 9.66], [7.197, 7.423, 11.649], [6.201, 0.14, 6.108], [4.479, 6.776, 8.775], [1.506, 7.333, 11.651], [0.666, 1.728, 10.075], [4.22, 1.172, 8.428], [3.194, 0.388, 14.144], [7.399, 4.626, 5.171], [4.439, 8.884, 5.234], [8.222, 4.952, 7.618], [5.248, 6.187, 5.137], [5.811, 1.429, 8.845], [1.017, 6.368, 7.613], [5.783, 4.693, 5.555], [9.318, 7.638, 8.241], [2.952, 5.314, 15.208], [3.445, 1.759, 13.37], [4.793, 9.72, 11.665], [9.362, 1.572, 13.386], [9.995, 1.907, 14.834], [8.778, 4.847, 6.072], [9.047, 3.08, 12.801], [7.301, 9.563, 6.611], [8.658, 9.953, 5.832], [2.511, 1.891, 11.982], [3.008, 7.77, 12.076], [10.303, 7.266, 6.997], [7.063, 1.604, 11.124], [10.142, 0.188, 7.927], [4.367, 7.405, 7.302], [7.145, 2.088, 9.583], [7.586, 9.566, 8.214], [0.325, 8.695, 6.343], [10.347, 1.604, 8.695], [0.586, 2.57, 6.068], [1.181, 5.943, 12.378], [6.732, 8.081, 6.208], [9.483, 9.514, 10.257], [4.29, 8.015, 9.772], [8.808, 9.325, 20.725], [5.309, 6.602, 20.924], [1.81, 8.076, 22.31], [7.106, 5.311, 19.134], [3.551, 1.68, 22.733], [0.056, 0.24, 21.203], [5.302, 4.073, 20.727], [0.056, 5.489, 21.21], [5.167, 8.076, 16.375], [5.311, 8.075, 22.314], [5.492, 0.328, 16.804], [7.931, 0.84, 13.714], [7.057, 0.238, 21.211], [3.678, 0.188, 19.147], [7.055, 1.678, 22.739], [5.277, 5.502, 16.908], [0.059, 9.371, 22.677], [1.807, 6.602, 20.922], [8.746, -0.027, 16.757], [8.611, 3.779, 18.703], [1.806, 1.352, 20.918], [2.397, 10.323, 16.844], [8.803, 2.825, 22.314], [2.005, 9.384, 18.555], [7.036, 10.408, 19.076], [5.808, 10.137, 14.433], [6.331, 0.098, 12.551], [0.466, 4.444, 14.766], [1.803, 2.824, 22.311], [7.062, 9.372, 22.687], [0.233, 8.383, 18.079], [9.528, 6.946, 15.575], [3.558, 6.932, 22.733], [3.307, 7.911, 18.326], [4.483, 2.778, 17.787], [5.342, 4.374, 18.561], [8.896, 3.871, 15.144], [3.557, 6.706, 16.668], [0.055, 1.677, 22.735], [3.557, 5.489, 21.208], [8.808, 6.602, 20.923], [3.958, 9.693, 15.599], [1.516, 4.352, 18.417], [8.806, 1.355, 20.921], [9.879, 6.69, 17.452], [2.807, 3.018, 14.198], [3.561, 9.374, 22.685], [0.06, 6.929, 22.738], [3.46, 5.105, 19.009], [8.941, 9.557, 18.519], [5.314, 9.322, 20.728], [5.307, 1.351, 20.925], [8.745, 4.813, 16.941], [8.81, 8.076, 22.311], [7.056, 5.487, 21.212], [7.467, 2.534, 15.837], [0.345, 8.346, 12.283], [3.556, 0.238, 21.208], [7.046, 4.12, 22.688], [1.813, 9.323, 20.724], [7.378, 4.81, 14.391], [5.303, 2.826, 22.313], [6.888, 2.718, 18.729], [0.153, 0.137, 19.045], [5.364, 1.216, 18.561], [8.797, 4.074, 20.73], [7.061, 6.928, 22.739], [1.803, 4.073, 20.728], [7.22, 0.624, 15.682], [0.049, 4.12, 22.684], [3.552, 4.123, 22.685], [1.902, 3.295, 16.684], [10.122, 0.487, 12.44], [7.1, 6.673, 15.832], [10.323, 5.359, 19.104], [10.396, 2.938, 18.336], [1.007, 6.784, 14.565], [2.819, 8.041, 15.342], [7.957, 6.019, 11.89], [5.71, 8.287, 18.663], [5.187, 3.602, 15.456], [0.537, 1.304, 16.83], [8.122, 7.79, 17.941], [9.897, 4.878, 11.476], [6.871, 3.877, 12.389], [1.418, 5.979, 17.21], [2.512, 4.235, 11.475]]}, "run_times": ["melt and quench of 2 cells with the learned potential PET-MAD, 64 runs (159 atoms): 2,047 to 5,089 s each on 4 vCPUs (AMD EPYC, Intel Xeon).", "r²SCAN relaxation, 128 runs (159 atoms): 94 to 1,174 s each on 16 vCPUs (AMD EPYC, Intel Xeon).", "HSE06 single point, 4 runs (159 atoms): 416 to 817 s each on 16 vCPUs (AMD EPYC, Intel Xeon)."]}